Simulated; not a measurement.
{"formula": "Pt4AuZn5", "space_group": "P4/mmm", "property": "orbital make-up of the electronic states", "method": {"name": "r²SCAN, with Löwdin's projections of the states", "program": "our DFT code", "known_error": "In our tests on 61 crystals, our DFT code and VASP agreed within 0.05 eV on a centre and 1 point on a share nine times in ten, but another choice of orbitals often changes a share by 10 to 60% of itself, and typically moves a centre by 0.1 eV, or by 0.3 for an early metal's d and 0.7 for a metal's p."}, "notes": ["Our DFT code projects the states on free atoms' orbitals, made orthogonal by Löwdin's method, and our own script averages over energy, so counts and shares are approximate.", "A shell's centre is the mean energy of the middle 80% of its filled states, over all its element's atoms, and its marks are the means around their 10% and 90% points. Its count includes its share of the bonds, so a formally empty shell has one too.", "In our tests against measurement (in arXiv:1505.05245 and arXiv:2007.11150), r²SCAN put the d states of Zn and Cd 1.6 to 3.2 eV too high.", "Energies are from the Fermi level, and states are counted down to −12 eV, or −17 for Zn 3d. A shell may have gaps between its marks, so its centre is a mean and needn't be a level. Weight in a distant band can pull a mark far out, and the centre too.", "Densities of states are of both spins, and are converged to about 5%, except beside narrow peaks and in dips. Those at the Fermi level are averaged over about 0.1 eV, so beside a steep edge they take in its tail.", "These states are calculated without spin–orbit coupling, which would split Au 5d and Pt 5d."], "caution": "Some of these results are doubtful; see the notes after them.", "values": {"filled_shells": {"Pt 5d": {"electrons_per_atom": 9.3, "centre_eV": -3.48, "lower_mark_eV": -6.3, "upper_mark_eV": -1.7}, "Au 5d": {"electrons_per_atom": 9.8, "centre_eV": -5.21, "lower_mark_eV": -7.2, "upper_mark_eV": -3.6}, "Zn 3d": {"electrons_per_atom": 10.0, "centre_eV": -7.56, "lower_mark_eV": -8.1, "upper_mark_eV": -6.4}}, "states_at_the_fermi_level_per_eV_per_atom": 0.22, "mean_states_per_eV_per_atom_in_ranges_from_the_fermi_level": {"−1.5 to 0 eV": 0.29, "−0.3 to 0 eV": 0.24, "0 to 0.3 eV": 0.21, "0 to 1.5 eV": 0.26}, "shares_at_the_fermi_level_percent": {"Pt 5d": 31, "Au 5d": 4, "Zn 3d": 2, "the rest": 64}, "states_at_the_fermi_level_per_eV_per_atom_of_its_element": {"Pt 5d": 0.17, "Au 5d": 0.086, "Zn 3d": 0.008}}, "structure": {"cell": {"a": 2.859, "c": 17.697}, "sites": [["Pt", "2g", 0, 0, 0.2055], ["Pt", "2g", 0, 0, 0.402], ["Au", "1a", 0, 0, 0], ["Zn", "1d", 0.5, 0.5, 0.5], ["Zn", "2h", 0.5, 0.5, 0.1098], ["Zn", "2h", 0.5, 0.5, 0.3046]], "relaxed_in": "r²SCAN", "starting_structure": "a calculated one from the Alexandria database"}, "ground_state": {"method": "r²SCAN", "program": "our DFT code", "energy_above_hull_meV_per_atom": 4, "magnetic_order": "none"}, "notes_on_the_results": {"notes": ["Within 1.5 eV of the Fermi level the density of states, per eV and atom and averaged over about 0.1 eV, is highest (0.54) at the lower end of that range. Within 1.5 eV of the Fermi level it is lowest (0.21) at +0.15 eV.", "The rest of the states lies in shells that aren't named, such as most elements' outer s, or in no orbital, as between the atoms. At the Fermi level it is so large that the named shells are a poor description. Most metals' empty p shells aren't projected on, so their neighbours' counts and shares take in part of that weight."]}, "run_times": {"this_property": ["Our DFT code, r²SCAN single point with density of states (10 atoms, 432 k-points, 2,116-point k-mesh for the density of states): 17 s on 16 vCPUs (AMD EPYC)."]}}